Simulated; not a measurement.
{"formula": "Na5Al3F14", "space_group": "P4/mnc", "property": "orbital make-up of the electronic states", "method": {"name": "r²SCAN, with Löwdin's projections of the states", "program": "our DFT code", "known_error": "In our tests on 61 crystals, our DFT code and VASP agreed within 0.05 eV on a centre and 1 point on a share nine times in ten, but another choice of orbitals often changes a share by 10 to 60% of itself, and typically moves a centre by 0.1 eV, or by 0.3 for an early metal's d and 0.7 for a metal's p."}, "notes": ["Our DFT code projects the states on free atoms' orbitals, made orthogonal by Löwdin's method, and our own script averages over energy, so counts and shares are approximate.", "A shell's centre is the mean energy of the middle 80% of its filled states, over all its element's atoms, and its marks are the means around their 10% and 90% points. Its count includes its share of the bonds, so a formally empty shell has one too.", "What a shell has below the lowest energy that is counted, as in the 2s bands of N, O and F, is left out, so its count can be short.", "Energies are from the valence-band top, and states are counted down to −12 eV. A shell may have gaps between its marks, so its centre is a mean and needn't be a level. Weight in a distant band can pull a mark far out, and the centre too.", "The shares of the highest filled and the lowest empty state are means over any states that are degenerate with them. Those within 0.3 eV can differ, since a flatter band nearby can outweigh that state.", "The remaining notes are on the crystal's structure and ground state.", "The gap of a halide in r²SCAN is typically 25 to 35% too narrow, by our tests."], "caution": "Some of these results are doubtful; see the notes after them.", "values": {"filled_shells": {"Al 3p": {"electrons_per_atom": 0.5, "centre_eV": -3.37, "lower_mark_eV": -5.0, "upper_mark_eV": -1.6}, "F 2p": {"electrons_per_atom": 5.7, "centre_eV": -1.72, "lower_mark_eV": -4.0, "upper_mark_eV": -0.5}}, "shares_within_0.3_eV_of_the_valence_band_top_percent": {"F 2p": 100}, "shares_within_0.3_eV_of_the_conduction_band_bottom_percent": {"F 2p": 1, "Al 3p": 1, "the rest": 98}, "shares_of_the_highest_filled_state_percent": {"F 2p": 100}, "shares_of_the_lowest_empty_state_percent": {"the rest": 100}}, "structure": {"cell": {"a": 6.952, "c": 10.375}, "sites": [["Na", "2a", 0, 0, 0], ["Na", "8g", 0.2199, 0.7199, 0.25], ["Al", "2b", 0, 0, 0.5], ["Al", "4c", 0, 0.5, 0], ["F", "4e", 0, 0, 0.3272], ["F", "8h", 0.2522, 0.5735, 0], ["F", "16i", 0.0413, 0.3197, 0.1207]], "relaxed_in": "r²SCAN", "starting_structure": "a measured one from the Crystallography Open Database"}, "ground_state": {"method": "r²SCAN", "program": "our DFT code", "energy_above_hull_meV_per_atom": 0, "magnetic_order": "none"}, "notes_on_the_results": {"notes": ["The rest of the states lies in shells that aren't named, such as most elements' outer s, or in no orbital, as between the atoms. At the conduction-band bottom it is so large that the named shells are a poor description. Most metals' empty p shells aren't projected on, so their neighbours' counts and shares take in part of that weight."]}, "run_times": {"this_property": ["Our DFT code, r²SCAN single point with density of states (44 atoms, 48 k-points, 384-point k-mesh for the density of states): 47 s on 16 vCPUs (AMD EPYC)."]}}